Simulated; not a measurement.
{"formula": "PbS", "space_group": "P6_3/mmc", "property": "spin–orbit splittings at the band edges", "method": {"name": "r²SCAN with spin–orbit coupling", "program": "dft", "known_error": "In our tests on 11 semiconductors with no atom heavier than tellurium, r²SCAN's split-off energies were typically 5% under the measured ones (in Carrier and Wei, arXiv:cond-mat/0403409), while its gaps are usually too narrow, and its spin splittings have had only one test against measurement (Sakano et al., arXiv:1205.3005)."}, "notes": ["The bands, and so the gap, were made self-consistent with spin–orbit coupling, with no atom moved.", "The remaining notes are on the crystal's structure and ground state.", "Without spin–orbit coupling, the gap in r²SCAN+rVV10 of a compound of Pb, Bi or Po can be far wider than the real one, as it is in PbTe and Bi₂Te₃.", "With spin–orbit coupling a gap in r²SCAN+rVV10 is usually too narrow, so it needn't be nearer the real one than the gap without."], "structure": {"cell": {"a": 4.092, "c": 7.317}, "sites": [["Pb", "2a", 0, 0, 0], ["S", "2c", "1/3", "2/3", 0.25]], "relaxed_in": "r²SCAN+rVV10", "starting_structure": "a calculated one from the Open Quantum Materials Database"}, "values": {"r²SCAN_gap_without_the_coupling_eV": 0.15, "r²SCAN_gap_with_the_coupling_eV": 0.0}, "measured": ["Measured on PbS (NaCl type, Fm-3m): band gap 0.42 eV.", "Measured on PbS (Fm-3m): band gap 0.41 eV (direct)."], "ground_state": {"method": "r²SCAN+rVV10", "program": "dft", "energy_above_hull_meV_per_atom": 68, "magnetic_order": "none"}, "notes_on_the_results": {"notes": ["With the coupling any gap is under 0.05 eV in this functional, so there are no band edges to tell of.", "The remaining notes are on the crystal's structure and ground state.", "The crystal lies 68 meV per atom above another structure of this formula, a measured one (COD 9013402) in space group Fm-3m."]}, "run_times": {"this_property": ["r²SCAN single point, 2 runs (4 atoms): 5 s (144 k-points) and 6 s (405 k-points) on 4 vCPUs (AMD EPYC).", "r²SCAN single point with band energies, 2 runs (4 atoms, 320 k-points): 6 s (bands at 18 k-points) and 8 s (bands at 126 k-points) on 4 vCPUs (AMD EPYC).", "r²SCAN+SOC single point with band energies (4 atoms, 196 k-points, with a search for the band edges over many further k-points): 6 s on 16 vCPUs (AMD EPYC).", "Together these used 3.3 vCPU-minutes."]}}